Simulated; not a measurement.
{"formula": "Rb5YO4", "space_group": "Pmmn", "property": "spin–orbit splittings at the band edges", "method": {"name": "r²SCAN with spin–orbit coupling", "program": "dft", "known_error": "In our tests on 11 semiconductors with no atom heavier than tellurium, r²SCAN's split-off energies were typically 5% under the measured ones (in Carrier and Wei, arXiv:cond-mat/0403409), while its gaps are usually too narrow, and its spin splittings have had only one test against measurement (Sakano et al., arXiv:1205.3005)."}, "notes": ["The bands, and so the gap, were made self-consistent with spin–orbit coupling, with no atom moved.", "The crystal has an inversion, which with time reversal keeps every level twofold, so no band's spins are split.", "The remaining notes are on the crystal's structure and ground state.", "The gap in r²SCAN+rVV10 is typically 20 to 30% too narrow, by our tests."], "structure": {"origin_choice": 2, "cell": {"a": 8.426, "b": 8.926, "c": 6.54}, "sites": [["Rb", "2a", 0.25, 0.25, 0.1642], ["Rb", "8g", 0.0152, 0.5609, 0.26], ["Y", "2b", 0.25, 0.75, 0.7847], ["O", "4e", 0.25, 0.5448, 0.9618], ["O", "4f", 0.5317, 0.25, 0.3876]], "relaxed_in": "r²SCAN+rVV10", "starting_structure": "a calculated one from the Alexandria database"}, "values": {"r²SCAN_gap_without_the_coupling_eV": 2.25, "r²SCAN_gap_with_the_coupling_eV": 2.25, "valence_top_at": "Γ", "conduction_bottom_at": "Γ", "valence_spin_splitting_meV": 0, "valence_spin_splitting_coefficient_α_eV_Å": 0, "conduction_spin_splitting_meV": 0, "conduction_spin_splitting_coefficient_α_eV_Å": 0}, "ground_state": {"method": "r²SCAN+rVV10", "program": "dft", "energy_above_hull_meV_per_atom": 28, "magnetic_order": "none"}, "notes_on_the_results": {"notes": ["Without the coupling, neither edge is a threefold level that lies clear of the other bands, so no split-off energy is given."]}, "run_times": {"this_property": ["r²SCAN single point, 2 runs (20 atoms): 30 s (24 k-points) and 31 s (72 k-points) on 4 vCPUs (Intel Xeon).", "r²SCAN single point with band energies (20 atoms, 24 k-points, bands at 57 k-points): 9 s on 16 vCPUs (AMD EPYC).", "r²SCAN single point with band energies (20 atoms, 24 k-points, bands at 4 k-points): 17 s on 4 vCPUs (Intel Xeon).", "r²SCAN+SOC single point with band energies (20 atoms, 24 k-points, with a search for the band edges over many further k-points): 18 s on 16 vCPUs (AMD EPYC).", "Together these used 12 vCPU-minutes."]}}